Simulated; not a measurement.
{"property": "capture of carriers at a defect's level", "host": "4H-SiC", "formula": "SiC", "space_group": "P6_3mc", "defect": "P on a site of Si next to a vacancy of Si", "symbol": "P_Si–v_Si", "level": "(-2/-3)", "lies_on": "the hexagonal site of Si and the quasi-cubic site of Si", "series": ["Capture at the levels of P_Si–v_Si in 4H-SiC", "Capture at the (-2/-3) level of P_Si in 4H-SiC, alone and with a neighbouring defect", "Capture at the (-2/-3) level of v_Si in 4H-SiC, alone and with a neighbouring defect"], "method": "Every value is calculated by DFT, and not measured, in our plane-wave PAW DFT code. Each is under its method's name: the screened hybrid HSE06; DD-r²SCAN, which is r²SCAN with a share of 1/ε∞ = 0.151 of unscreened exact exchange; the middle-range hybrid HISS; or plain r²SCAN, whose gap is too narrow. The cell has 160 sites, on r²SCAN's lattice, with a shifted 2×2×2 k-mesh and smooth cutoffs centred on 390 eV (HSE06, DD-r²SCAN, HISS and r²SCAN). Each charge's start came from a search of many sites, shapes and spins in r²SCAN and HSE06, on an earlier build. HSE06 relaxed those starts. To find two states that a downhill path joins, one charge's structure is then given the other charge and relaxed. Each method relaxed both states at those spins, and followed each along the line through the minima, with closed shells kept unpolarised. Lower electronic states were searched for at both minima's structures, and not at the other points. The points take a looser SCF tolerance than the default, which moved a test's energy by under 0.2 meV. Where the carrier leaves its orbital on the defect, the difference of the two curves is extended as a straight line. Levels have Kumagai and Oba's correction (Phys. Rev. B 89, 195205), and count from that method's own band edges. The ions beyond the cell are added, as a second vibration that a point charge displaces, to the relaxation energies, Huang–Rhys factors, light, barriers and cross-sections. Cross-sections follow Alkauskas, Yan and Van de Walle (Phys. Rev. B 90, 075202), on each method's anharmonic curves. All take HSE06's electron–phonon coupling with the bands within 26 meV of the edge, uncorrected for the cell's charge, and a point charge's Sommerfeld factor at HSE06's harmonic mean mass. That analysis is by our own code. There is no spin–orbit coupling, dispersion term, vibrational entropy or narrowing of the gap by vibrations.", "lab_check": {"result": "This kind missed most of the marks that were set before it was compared with measurements. Only its levels passed. The figures are HSE06's, mostly for Si, Ge and GaN, and no gate oxide or silicon nitride was checked.", "levels": "Passed in HSE06 and DD-r²SCAN, and missed in the other two. 55 of 57 were found, and missed by 0.13 eV on average (10% of the gap), and by up to 0.67. DD-r²SCAN's missed by 0.13, HISS's by 0.18 and r²SCAN's by 0.28. Differences within a host missed by 0.14 eV, which is 90% of their mean size, though those over 0.2 eV had the right sign in 93% of pairs. The only three in oxides (Ga₂O₃ and ZnO) were all about 0.4 eV too shallow (34 to 71% of their depth). HSE06's gaps of GaN and AlN are 8% too narrow, and the other hybrids' 5 to 16% too wide. Oxides' gaps may be further off.", "relaxation_energies": "Missed. 20 were too large by 0.17 eV on average (53% of the measured mean), as an offset and not a factor, and the other hybrids' were larger still. In GaN about 0.07 eV of that comes from how the measured ones are defined. Changes within a host were good to 28%, and those over 0.1 eV had the right sign in 96% of pairs. Ten phonon energies were 37% too low, largely as they leave out the ions beyond the cell.", "light": "Missed. All 16 energies were too low, by 0.45 eV on average (17%; DD-r²SCAN's missed by 12% and HISS's by 11%) and by up to 1.3 in ZnO, though changes over 0.2 eV within a host all had the right sign. Ten widths in GaN were within 11% on average, but their order was unreliable.", "cross_sections": "Missed badly. 30 of 44 got a value. The 16 that release under three times their relaxation energy were off by a median factor of 10, and by up to 10⁵. The other 14 were off by a median factor of about 6,000, and by up to 10¹⁰ or more, nearly all too low, as were all 7 at attractive centres.", "barriers": "Missed. The cross-sections' own had a value for only 11, which missed by 0.02 eV on average, or as much as their size. Of the 16 classical barriers on the curves, 8 were under 0.1 eV, and the rest were 0.12 to 2.3 eV. So a high barrier or a small cross-section here doesn't show that the real capture is slow."}, "known_error": "A random sample, of 69 levels of 25 defects, was repeated in HSE06 in a cell about twice as large, at one k-point. In gaps over 2 eV the levels moved by 0.3% of the gap on average, the relaxation energies by 1.5% of their mean and the barriers by 5% of theirs. In narrower gaps those were 1.3%, 7% and 27%, the last mostly in a few cases. Cross-sections typically moved under twofold, but at worst by over 10⁵ (in Ge). By the later, fuller set of those repeats, about one in nine distances between the minima, and one in seven Huang–Rhys factors, moved by 10% or more. Searching 26 crossings in all coordinates changed their barriers by about 20% of their mean, and lowered 5 by over 0.1 eV. In a small cell, VASP's HSE06 repeated 172 sums of the two relaxation energies to 0.3% of their mean in the wider gaps, and to 0.5% in the narrower. In one more it ended in another electronic state, and was 55% higher. A barrier that rests on an extended curve is rough. Searching 61 defects again, with three times the random moves, found a lower state at 7 of their 183 stable charges (4%).", "definitions": "Q is the mass-weighted distance along the straight line from the higher charge's minimum (x = 0) to the lower's (x = 1). A charge's relaxation energy is its energy at the other's structure above its own minimum. Its phonon energy is from the cell's curvature along Q about that minimum, and its Huang–Rhys factor counts the phonons in its relaxation. A barrier on the curves is the least classical energy at which the two states meet, with the carrier at its band's edge. Tunnelling or a crossing off the line can make a real activation energy far lower, and a repulsive centre's field adds to it. Marcus's is (released − λ)²/4λ, for the mean relaxation energy λ, where the two are within twofold. A capture is inverted if it releases more than the final charge's relaxation energy. Light's energies are vertical ones, between the level and that band's edge. They're given where they lie in the gap and both charges keep the carrier on the defect, and don't show that it glows. A width is at half height, for a Gaussian. It takes one vibration along the line for all those in the cell, and so is narrower than they would give wherever soft and stiff ones both take part. A cross-section is for direct capture by many phonons alone, into one final structure, and is the coefficient over √(3kT/m), with the density-of-states mass. It leaves out capture through excited or hydrogen-like states, other vibrations, Auger capture and light, so a real one can be far larger. The carrier is taken to be in its band, though many oxides trap holes by themselves. A host's atom between the sites, with an empty site beside it, has sometimes just swung aside by about 1 Å, with its bonds whole. A small v is a vacancy.", "notes_with_values_in_HSE06_unless_they_name_another_method": ["Some of these results are doubtful; see the notes after them."], "band_gap_eV": {"HSE06": 3.14, "DD-r²SCAN": 3.5, "HISS": 3.68, "r²SCAN": 2.61}, "level_above_valence_band_eV": {"HSE06": 2.72, "DD-r²SCAN": 2.92, "HISS": 3.11, "r²SCAN": 2.38}, "distance_between_the_minima_u½Å": {"HSE06": 0.72, "DD-r²SCAN": 0.74, "HISS": 0.77, "r²SCAN": 0.66}, "longest_move_of_an_atom_Å": {"HSE06": 0.07, "DD-r²SCAN": 0.07, "HISS": 0.07, "r²SCAN": 0.06}, "part_of_each_relaxation_energy_from_ions_beyond_the_cell_eV": 0.09, "states": [{"charge": -2, "net_spin_μB": 1, "structure_in_HSE06": "One P lies on a 4-fold site of Si, with 4 C at 1.69 to 1.85 Å. A 4-fold site of Si is empty, 3.07 Å from the P.", "relaxation_energy_eV": {"HSE06": 0.37, "DD-r²SCAN": 0.4, "HISS": 0.46, "r²SCAN": 0.28}, "phonon_energy_meV": {"HSE06": 67, "DD-r²SCAN": 69, "HISS": 71, "r²SCAN": 65}, "Huang_Rhys_factor": {"HSE06": 4.8, "DD-r²SCAN": 5.3, "HISS": 6.0, "r²SCAN": 3.6}}, {"charge": -3, "net_spin_μB": 0, "structure_in_HSE06": "One P lies on a 4-fold site of Si, with 4 C at 1.69 to 1.85 Å. A 4-fold site of Si is empty, 3.06 Å from the P.", "relaxation_energy_eV": {"HSE06": 0.4, "DD-r²SCAN": 0.43, "HISS": 0.48, "r²SCAN": 0.35}, "phonon_energy_meV": {"HSE06": 73, "DD-r²SCAN": 74, "HISS": 76, "r²SCAN": 73}, "Huang_Rhys_factor": {"HSE06": 5.1, "DD-r²SCAN": 5.4, "HISS": 5.9, "r²SCAN": 4.3}}], "electron_capture": {"reaction": "P_Si–v_Si(-2) + e⁻ → P_Si–v_Si(-3)", "centre": "repulsive", "energy_released_eV": {"HSE06": 0.42, "DD-r²SCAN": 0.59, "HISS": 0.57, "r²SCAN": 0.22}, "barrier_on_the_curves_eV": {"HSE06": 0.0, "DD-r²SCAN": 0.01, "HISS": 0.0, "r²SCAN": 0.01}, "Marcus's_barrier_eV": {"HSE06": 0.0, "DD-r²SCAN": 0.02, "HISS": 0.01, "r²SCAN": 0.01}, "emitted_light_eV": {"DD-r²SCAN": 0.16, "HISS": 0.09}, "absorbed_light_that_frees_the_carrier_eV": {"HSE06": 0.78, "DD-r²SCAN": 0.99, "HISS": 1.03, "r²SCAN": 0.5}, "doubts_on_the_cross_section": "The coupling was taken at a minimum beyond the stretch over which the curves follow one orbital, so it may be another orbital's.", "direct_multiphonon_cross_section_at_300_K_cm²": {"HSE06": 1.8e-20, "DD-r²SCAN": 1.6e-20, "HISS": 1.9e-20, "r²SCAN": 1e-20}, "its_range_among_the_hybrids_in_decades": 0.1, "in_HSE06": {"coupling_eV_per_u½Å": 0.0077, "coupling_taken_at": "P_Si–v_Si(-3)", "Sommerfeld_factor_at_300_K": 0.00034, "coefficient_at_300_K_cm³_per_s": 3.5e-13, "cross_section_cm²": {"150 K": 1.7e-21, "450 K": 5e-20}, "its_activation_energy_near_300_K_eV": 0.07}}, "hole_capture": {"reaction": "P_Si–v_Si(-3) + h⁺ → P_Si–v_Si(-2)", "centre": "attractive", "energy_released_eV": {"HSE06": 2.72, "DD-r²SCAN": 2.92, "HISS": 3.11, "r²SCAN": 2.38}, "barrier_rests_on_an_extended_curve_in": "HSE06, DD-r²SCAN, HISS and r²SCAN", "barrier_on_the_curves_eV": {"HSE06": "over 2.5", "DD-r²SCAN": "over 2.5", "HISS": "over 2.5", "r²SCAN": "over 2.5"}, "Marcus's_barrier_eV": {"HSE06": "over 2.5", "DD-r²SCAN": "over 2.5", "HISS": "over 2.5", "r²SCAN": "over 2.5"}, "emitted_light_eV": {"HSE06": 2.36, "DD-r²SCAN": 2.52, "HISS": 2.65, "r²SCAN": 2.11}, "its_width_at_0_K_eV": {"DD-r²SCAN": 0.4, "HISS": 0.45, "r²SCAN": 0.31}, "absorbed_light_that_frees_the_carrier_eV": {"HSE06": 3.13, "DD-r²SCAN": 3.34, "HISS": 3.59}, "doubts_on_the_cross_section": "In HSE06 the capture releases over three times its relaxation energy, where one vibration gives far too little, and other routes usually take over. An attractive centre often captures much faster through its hydrogen-like states.", "direct_multiphonon_cross_section_at_300_K_cm²": {"HSE06": "under 1e-24", "DD-r²SCAN": "under 1e-24", "HISS": "under 1e-24", "r²SCAN": "under 1e-24"}, "in_HSE06": {"coupling_eV_per_u½Å": 0.018, "coupling_taken_at": "P_Si–v_Si(-2)", "Sommerfeld_factor_at_300_K": 40.0}}, "agreement_between_methods": {"the_level_lies": {"in the gap's upper half": "HSE06, DD-r²SCAN, HISS and r²SCAN"}, "the_lower_barrier_on_the_curves_is": {"the electron's": "HSE06, DD-r²SCAN, HISS and r²SCAN"}, "the_electron's_capture_is": {"inverted": "HSE06, DD-r²SCAN and HISS", "not inverted": "r²SCAN"}, "the_hole's_capture_is": {"inverted": "HSE06, DD-r²SCAN, HISS and r²SCAN"}, "range_of_λ_among_the_hybrids_as_percent_of_its_mean": 20}, "atoms_in_HSE06": {"orbital_that_takes_the_carrier": "By Löwdin's projections at x = 0.5 and one k-point, which can make like atoms differ, it has 58% on C7 (mostly p) and 6% on C6 (mostly p), and 5% on the half of the atoms that is furthest from the defect.", "bonds_and_near_distances_that_change_most_Å_from_-2_to_-3": ["Si2–C7 1.836 → 1.768", "C7–Si1 1.831 → 1.772", "Si3–C7 1.832 → 1.774", "Si2–C4 1.908 → 1.943", "C1–C5 3.466 → 3.500", "C7–C5 3.353 → 3.387", "C5–C6 3.356 → 3.387", "Si1–C9 1.881 → 1.908", "Si3–C8 1.884 → 1.909"], "shortest_distances_between_a_vacancy's_neighbours_Å": ["C–C 3.35 → 3.39 (3.08 in the perfect crystal)", "C–C 3.36 → 3.39 (3.08 in the perfect crystal)", "C–C 3.38 → 3.39 (3.08 in the perfect crystal)", "C–C 3.42 → 3.44 (3.08 in the perfect crystal)", "C–C 3.43 → 3.44 (3.08 in the perfect crystal)", "C–C 3.47 → 3.50 (3.08 in the perfect crystal)"], "columns": "atom | place at x = 0, in Å from the defect's middle | move to x = 1, in Å | moments at x = 0 and 1, in μB | Bader charges likewise", "nearest_atoms": ["P1 | 0.78 0.45 -1.24 | -0.01 -0.01 0.00 | 0.00 0.00 | 2.61 2.61", "C1 | 0.94 0.55 0.45 | 0.02 0.00 -0.01 | 0.01 0.00 | -2.60 -2.61", "C2 | 2.25 -0.43 -1.92 | 0.00 0.00 0.00 | 0.00 0.00 | -2.64 -2.64", "C3 | 0.75 2.16 -1.92 | 0.00 0.00 0.00 | 0.00 0.00 | -2.64 -2.64", "C4 | -0.71 -0.42 -1.90 | -0.01 0.01 0.00 | 0.01 0.00 | -2.60 -2.60", "C5 | -0.80 -0.44 3.28 | 0.01 -0.01 0.03 | 0.03 0.00 | -2.75 -2.77", "C6 | -0.79 -2.40 0.55 | 0.01 -0.02 0.00 | 0.04 0.00 | -2.75 -2.79", "C7 | -2.49 0.53 0.55 | 0.01 0.00 0.00 | 0.55 0.00 | -2.29 -2.79", "Si1 | -2.30 2.21 1.26 | -0.02 -0.05 -0.04 | 0.05 0.00 | 2.88 2.88", "Si2 | -2.30 0.44 -1.28 | -0.02 0.01 0.06 | 0.06 0.00 | 2.85 2.85", "Si3 | -3.85 -0.47 1.25 | 0.03 0.04 -0.03 | 0.05 0.00 | 2.88 2.88", "C8 | -3.86 -0.46 3.13 | 0.00 0.00 -0.01 | 0.00 0.00 | -2.87 -2.87", "C9 | -2.32 2.22 3.14 | 0.00 0.00 -0.01 | 0.00 0.00 | -2.87 -2.87"]}, "curves_in_HSE06": {"columns": "x | Q in u½Å | the cell's energy in eV above its own minimum, of P_Si–v_Si(-2) | of P_Si–v_Si(-3). Brackets mark a point that the curve leaves out, as one charge's electrons are changing their state there or before it, and a dash one that wasn't obtained.", "points": ["-3.13 | -2.27 | 2.585 | 4.476", "-2.26 | -1.64 | 1.389 | 2.967", "-1.46 | -1.06 | 0.592 | 1.770", "-0.70 | -0.51 | 0.138 | 0.880", "0.00 | 0.00 | 0.000 | 0.316", "0.25 | 0.18 | 0.018 | 0.180", "0.50 | 0.36 | 0.071 | 0.081", "0.75 | 0.54 | 0.159 | 0.021", "1.00 | 0.72 | (0.277) | 0.000", "1.66 | 1.20 | (0.515) | 0.147", "2.31 | 1.68 | (1.043) | 0.612", "2.96 | 2.15 | – | 1.413", "3.63 | 2.63 | – | 2.615"]}, "host_crystal": {"primitive_cell_Å": ["3.0779 0.0000 0.0000", "-1.5390 2.6655 0.0000", "0.0000 0.0000 10.0772"], "supercell_matrix": [[0, 4, 0], [2, -1, -1], [-5, -2, 0]], "nearest_image_Å": 12.3, "means_over_directions_in_r²SCAN": {"optical_permittivity": 6.64, "static_permittivity": 10.0, "mean_longitudinal_optical_phonon_meV": 121}, "masses_of_one_band_and_valley_in_HSE06": {"electron": {"density_of_states": 0.35, "harmonic_mean": 0.34}, "hole": {"density_of_states": 1.6, "harmonic_mean": 0.68}}}, "notes_on_the_results": {"notes_with_values_in_HSE06_unless_they_name_another_method": ["In HSE06 the carrier changes its orbital on the defect between the minima. The curves keep to one orbital, so barriers beyond that change are less sure."]}, "run_times": ["HSE06 relaxation and search for lower electronic states in our DFT code, 3 runs (159 atoms): 22 to 28 s each on one H100.", "HSE06 in our DFT code: both charges' relaxations, the points of both curves, and the searches for lower electronic states (159 atoms): 180 s on one H100.", "HSE06 relaxation of the perfect supercell, and band edges in the primitive cell, in our DFT code (160 atoms): 12 s on one H200.", "HSE06 electron–phonon couplings with the band edges in our DFT code (159 atoms): 130 s on one H100.", "DD-r²SCAN in our DFT code: both charges' relaxations, the points of both curves, and the searches for lower electronic states (159 atoms): 182 s on one H100.", "DD-r²SCAN relaxation of the perfect supercell, and band edges in the primitive cell, in our DFT code (160 atoms): 15 s on one H100.", "HISS in our DFT code: both charges' relaxations, the points of both curves, and the searches for lower electronic states (159 atoms): 196 s on one H100.", "HISS relaxation of the perfect supercell, and band edges in the primitive cell, in our DFT code (160 atoms): 33 s on one H200.", "r²SCAN in our DFT code: both charges' relaxations, the points of both curves, and the searches for lower electronic states (159 atoms): 859 s on 32 vCPUs (AMD EPYC 9755).", "r²SCAN relaxation of the perfect supercell, and band edges in the primitive cell, in our DFT code (160 atoms): 17 s on 32 vCPUs (AMD EPYC)."]}